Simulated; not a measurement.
{"formula": "NiS2F2", "space_group": "P-1", "property": "band gap", "method": {"name": "HSE06, without phonons or spin–orbit coupling", "program": "dft", "known_error": "In our tests HSE06 left no gap in two magnets that are measured to have one of about 1 eV or more."}, "notes": ["The calculation keeps the crystal's symmetry, so it could miss a gap that needs orbitals or charges to order, or atoms to pair.", "The remaining notes are on the crystal's structure and ground state.", "The crystal's structure is within 0.1 Å of space group C2/m.", "Without a U, r²SCAN+rVV10 can turn an insulating oxide or halide with moments into a metal.", "r²SCAN+rVV10 can give a metal moments that are too large, or that the real one lacks, and can choose the wrong order."], "structure": {"cell": {"a": 2.992, "b": 4.761, "c": 5.444, "alpha": 96.33, "beta": 90.07, "gamma": 108.02}, "sites": [["Ni", "1a", 0, 0, 0], ["S", "2i", 0.0874, 0.1768, 0.6139], ["F", "2i", 0.3702, 0.7368, 0.8994]], "relaxed_in": "r²SCAN+rVV10", "starting_structure": "a calculated one from the Alexandria database"}, "values": {"band_gap_eV": 0.0}, "ground_state": {"method": "r²SCAN+rVV10", "program": "dft", "energy_above_hull_meV_per_atom": 193, "band_gap_eV": 0.0, "magnetic_order": "antiferromagnetic"}, "notes_on_the_results": {"notes": ["The bands touch, cross or nearly do, so any gap is under 0.05 eV.", "The band edges aren't followed once the gap has closed, so how far the bands overlap or have crossed is unknown.", "The remaining notes are on the crystal's structure and ground state.", "The crystal's relaxation began in space group C2/m with 5 atoms in the primitive cell, and didn't keep that symmetry."]}, "run_times": {"this_property": ["HSE06 single point with band energies (10 atoms, 120 k-points, bands at 7 k-points, spin-polarised): 61 s on 16 vCPUs (AMD EPYC).", "PBEsol+U single point, 2 runs (10 atoms, 18 k-points, spin-polarised): 6 s each on 4 vCPUs (AMD EPYC).", "PBEsol+U search for the lowest filling of the orbitals (10 atoms, 18 k-points, spin-polarised, light settings): 10 s on 4 vCPUs (AMD EPYC).", "HSE06 single point with band energies (10 atoms, 120 k-points, bands at 7 k-points, spin-polarised): 5.8 min on 16 vCPUs (AMD EPYC).", "Together these used 1.8 vCPU-hours."]}}